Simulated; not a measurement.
{"material": "amorphous SiO₂/largely crystalline HfO₂ with an oxide layer of 75% Ga and 25% W", "family": "dipole layers between amorphous silica and largely crystalline hafnia", "design": {"dopant": "W", "codopant": "Ga", "share": 75}, "added_cations_1e14_per_cm2": {"Ga": 5.44, "W": 1.81}, "method": "Learned potentials made this structure. NEP89 quenched the two films, and PET-MAD relaxed them, and then, with every mass set to 25 u, melted the middle of the stack at 5000 K, held it at 3200 K for 4.5 ps, cooled it to 1400 K in 9 ps and then to 100 K, and relaxed it. r²SCAN at 500 eV (PAW, Γ point, dipole correction) then relaxed it for up to 12 steps, towards 0.12 eV/Å. Atoms tagged 0 stayed where the potentials put them, and those tagged 2 moved as one body. The undoped stacks' and crystalline oxides' values were calculated beforehand in the DFT code, with the same PAW files. A threshold shift is the vacuum step of a blank, which is the same stack with a layer of HfO₂, less this stack's.", "check_against_measurements": "This method missed its check: for six elements, differences between mean shifts were 0.32 V off, where 0.25 was allowed and predicting no change gives 0.44. That supports a large change's direction, and not its size. The other quantities are unchecked. No measured shift was compared for Ga. No measured shift was compared for W.", "limits": "There is no silicon channel, gate metal or fixed charge, and the layer was put at the interface by hand. The potentials have no explicit long-range electrostatics. PET-MAD's energies favour large dipoles more than r²SCAN's do, so it probably exaggerates differences between layers. The slab's free faces can set its gap. The melt's height is fixed by an assumed volume for each oxide, which the added thickness mostly repeats.", "note": "This is one small glass. Its step scatters from glass to glass by 0.6 to 1.2 V, depending on the layer, so only the mean of many is a prediction. A state's shares are as the DFT code divides it among the atoms, and another division would give other shares.", "zero_of_the_shifts": "The blank only adds HfO₂ to HfO₂, which should shift nothing, yet its vacuum step lies 0.26 ± 0.05 V from that of the stack with no layer, for an unknown cause. So the zero of these shifts is unsure by about that much, and those from the blank were mostly more negative than the measured ones.", "threshold_shift_of_all_cells_V": {"mean": 0.185, "standard_error": 0.071, "cells": 127, "mean_from_the_stack_with_no_layer": 0.453}, "r2SCAN": {"vacuum_step_hafnia_less_silica_eV": -2.873, "slab_gap_eV": 3.273, "highest_filled_state_shares": {"Si": 0.03, "O": 0.96, "Hf": 0.0, "W": 0.0, "Ga": 0.01}, "lowest_empty_state_shares": {"Si": 0.0, "O": 0.39, "Hf": 0.07, "W": 0.51, "Ga": 0.02}, "threshold_shift_V": 0.732, "largest_force_left_eV_per_angstrom": 0.082, "dopants": {"Ga": {"effective_coordination_number": 3.96, "oxygen_bond_angstrom": 1.86, "share_of_its_oxygens_on_Si": 0.5, "share_of_its_oxygens_on_Hf": 0.41}, "W": {"effective_coordination_number": 4.09, "oxygen_bond_angstrom": 1.789, "share_of_its_oxygens_on_Si": 0.11, "share_of_its_oxygens_on_Hf": 0.33}}, "Si_O_Si_bridges": 39, "oxygens_on_one_Si": 18, "O_O_bonds": 0}, "structure_from_the_learned_potentials": {"cell_angstrom": [10.5, 10.5, 29.0], "elements": "Si Si O O O Si O Si Si O O Si O O Si O O O O O O Si O O Si Si Si Si O O O Si O O O O Si O Si O O O O O Si O O O Si O O Si O Si O O Si O O O Si O Si O O O O O Si O Si O Hf O Hf O O O O O O O O O Hf Hf Hf Hf O O O O O O O Hf Hf Hf O O O O O Hf Hf O O O O Hf O Hf O O O Hf O Hf Hf O Hf O O Hf O O O O Hf Hf Hf O Hf O O O O O Hf O Hf O O O O W O O O Ga O Ga Ga O O O W O O Ga O Ga O O O O Ga", "tags": "11010011101110000100101101000010011000100000001101111100010111110011101111111111112121212122211211222122222122221212212212121221212111212111122211111111111111111111111", "positions_angstrom": [[0.279, 7.854, 15.355], [5.736, 7.526, 9.41], [6.332, 1.3, 5.085], [3.464, 4.753, 11.63], [5.314, 8.679, 8.292], [4.929, 1.329, 5.939], [4.315, 2.269, 11.171], [7.534, 3.614, 10.378], [8.594, 1.115, 11.417], [9.841, 3.925, 6.812], [7.52, 2.003, 10.568], [6.501, 0.31, 15.213], [1.146, 3.567, 11.303], [1.359, 10.039, 5.332], [8.41, 9.022, 7.279], [3.289, 8.158, 5.512], [5.456, 6.79, 6.308], [7.553, 6.522, 15.591], [3.045, 9.826, 7.525], [9.927, 9.384, 6.85], [4.477, 6.62, 9.875], [8.284, 3.799, 7.274], [2.066, 1.317, 10.198], [8.486, 1.312, 12.99], [10.483, 0.13, 5.977], [8.783, 5.943, 16.494], [7.74, 1.018, 5.859], [6.879, 6.454, 7.003], [4.402, 2.863, 6.019], [0.426, 1.409, 6.847], [10.075, 1.451, 10.849], [3.821, 6.833, 6.291], [3.861, 0.31, 5.248], [4.887, 3.634, 13.346], [7.462, 3.982, 13.853], [8.003, 7.577, 6.674], [0.567, 2.962, 7.238], [3.082, 6.84, 7.769], [0.81, 2.327, 10.309], [7.867, 2.301, 6.846], [8.279, 9.181, 8.871], [9.19, 0.723, 5.106], [6.716, 6.516, 8.622], [3.444, 5.372, 5.664], [4.472, 10.071, 8.298], [1.948, 3.514, 6.664], [7.482, 1.652, 15.411], [4.272, 10.484, 9.83], [2.856, 9.693, 5.894], [9.739, 8.319, 14.178], [6.05, 4.161, 10.87], [3.408, 5.813, 8.944], [6.631, 8.111, 10.619], [8.795, 4.462, 13.041], [8.104, 3.951, 8.866], [0.556, 2.949, 8.856], [3.469, 4.04, 6.614], [8.77, 4.366, 16.784], [7.447, 10.14, 6.641], [5.632, 0.14, 19.409], [4.711, 3.728, 11.733], [3.273, 0.094, 12.222], [1.894, 5.008, 11.249], [8.634, 4.189, 11.436], [3.98, 4.497, 8.119], [5.157, 0.792, 7.472], [2.029, 5.504, 9.704], [8.182, 10.083, 11.26], [3.475, 0.928, 10.863], [7.414, 4.981, 6.578], [8.142, 8.737, 10.42], [9.359, 7.794, 10.868], [7.543, 6.431, 19.741], [2.355, 2.689, 20.148], [6.194, 9.155, 18.076], [0.678, 4.668, 18.462], [2.291, 0.398, 17.218], [9.132, 4.991, 19.932], [7.974, 9.855, 19.062], [3.821, 7.535, 12.659], [6.1, 5.075, 19.542], [9.402, 2.148, 20.186], [2.409, 9.515, 23.906], [8.738, 6.665, 17.996], [2.407, 2.831, 22.381], [2.649, 4.154, 18.514], [5.907, 8.08, 22.387], [9.508, 8.659, 18.193], [4.158, 6.677, 21.901], [0.25, 10.002, 19.071], [9.409, 9.511, 23.911], [7.657, 9.199, 22.094], [2.407, 1.455, 23.853], [9.357, 7.695, 20.201], [4.054, 8.513, 18.216], [4.16, 0.166, 23.478], [2.135, 9.099, 18.5], [9.445, 3.553, 18.485], [2.408, 6.706, 23.856], [0.658, 9.198, 22.091], [0.66, 6.678, 21.9], [5.318, 1.204, 14.435], [0.657, 3.949, 22.088], [5.908, 2.832, 22.381], [7.659, 0.164, 23.479], [2.405, 4.264, 23.907], [7.656, 6.679, 21.9], [8.067, 8.936, 16.778], [4.156, 1.428, 21.897], [7.658, 5.415, 23.48], [0.66, 1.427, 21.895], [9.408, 2.831, 22.381], [10.349, 1.415, 15.636], [5.909, 4.26, 23.91], [5.975, 7.817, 20.265], [4.157, 5.415, 23.482], [7.659, 1.427, 21.896], [7.474, 1.158, 19.84], [0.658, 5.414, 23.479], [9.408, 6.702, 23.854], [0.804, 1.233, 19.814], [4.158, 3.949, 22.093], [2.576, 8.033, 20.253], [9.408, 8.081, 22.385], [0.848, 7.498, 18.454], [4.161, 9.201, 22.09], [9.408, 1.451, 23.849], [7.554, 2.55, 18.376], [2.409, 8.082, 22.384], [4.155, 1.409, 19.831], [0.659, 0.166, 23.477], [2.512, 5.504, 20.007], [4.166, 6.874, 19.624], [4.276, 2.811, 18.376], [5.907, 9.509, 23.915], [5.919, 2.479, 20.337], [9.408, 4.262, 23.908], [2.592, 0.139, 19.802], [6.062, 3.187, 14.819], [6.188, 7.102, 17.949], [0.475, 6.173, 19.851], [5.909, 1.449, 23.848], [7.658, 3.949, 22.091], [5.905, 6.7, 23.856], [8.89, 6.041, 13.23], [3.506, 7.688, 14.308], [0.418, 8.944, 16.538], [10.216, 6.441, 15.921], [1.709, 7.477, 14.649], [10.054, 6.989, 12.282], [1.134, 6.118, 12.131], [3.722, 0.503, 13.864], [8.008, 8.265, 15.014], [6.935, 9.544, 14.328], [3.799, 9.378, 14.789], [5.831, 10.408, 16.625], [1.525, 1.692, 16.25], [0.399, 2.138, 18.072], [3.879, 5.666, 17.899], [5.387, 5.985, 16.75], [5.856, 4.201, 16.589], [5.985, 3.582, 18.466], [9.933, 3.607, 13.814], [4.615, 6.57, 15.195], [2.179, 3.326, 16.599], [2.397, 1.44, 14.699], [9.131, 2.095, 14.439]]}, "structure_after_r2SCAN": {"cell_angstrom": [10.5, 10.5, 29.0], "elements": "Si Si O O O Si O Si Si O O Si O O Si O O O O O O Si O O Si Si Si Si O O O Si O O O O Si O Si O O O O O Si O O O Si O O Si O Si O O Si O O O Si O Si O O O O O Si O Si O Hf O Hf O O O O O O O O O Hf Hf Hf Hf O O O O O O O Hf Hf Hf O O O O O Hf Hf O O O O Hf O Hf O O O Hf O Hf Hf O Hf O O Hf O O O O Hf Hf Hf O Hf O O O O O Hf O Hf O O O O W O O O Ga O Ga Ga O O O W O O Ga O Ga O O O O Ga", "tags": "11010011101110000100101101000010011000100000001101111100010111110011101111111111112121212122211211222122222122221212212212121221212111212111122211111111111111111111111", "positions_angstrom": [[0.807, 7.734, 15.268], [5.758, 7.542, 9.414], [6.332, 1.3, 5.085], [3.511, 4.706, 11.757], [5.314, 8.679, 8.292], [4.929, 1.329, 5.939], [4.439, 2.286, 11.099], [7.616, 3.724, 10.422], [8.744, 1.137, 11.45], [9.841, 3.925, 6.812], [7.652, 2.145, 10.786], [7.055, 0.207, 15.075], [1.196, 3.535, 11.32], [1.359, 10.039, 5.332], [8.41, 9.022, 7.279], [3.289, 8.158, 5.512], [5.456, 6.79, 6.308], [8.011, 6.326, 15.725], [3.045, 9.826, 7.525], [9.927, 9.384, 6.85], [4.5, 6.628, 9.882], [8.284, 3.799, 7.274], [2.167, 1.348, 10.178], [8.937, 1.275, 13.029], [10.483, 0.13, 5.977], [9.341, 5.812, 16.543], [7.74, 1.018, 5.859], [6.879, 6.454, 7.003], [4.402, 2.863, 6.019], [0.426, 1.409, 6.847], [10.174, 1.383, 10.747], [3.821, 6.833, 6.291], [3.861, 0.31, 5.248], [4.99, 3.446, 13.376], [7.515, 4.079, 13.728], [8.003, 7.577, 6.674], [0.567, 2.962, 7.238], [3.082, 6.84, 7.769], [0.887, 2.322, 10.281], [7.867, 2.301, 6.846], [8.279, 9.181, 8.871], [9.19, 0.723, 5.106], [6.716, 6.516, 8.622], [3.444, 5.372, 5.664], [4.472, 10.071, 8.298], [1.948, 3.514, 6.664], [7.908, 1.631, 15.344], [4.331, 10.473, 9.833], [2.856, 9.693, 5.894], [10.288, 8.199, 14.061], [6.12, 4.231, 10.941], [3.44, 5.822, 8.943], [6.664, 8.125, 10.624], [8.848, 4.664, 13.011], [8.104, 3.951, 8.866], [0.556, 2.949, 8.856], [3.469, 4.04, 6.614], [9.371, 4.253, 16.878], [7.447, 10.14, 6.641], [6.291, 0.035, 19.336], [4.792, 3.708, 11.771], [3.398, 0.13, 12.218], [1.958, 4.974, 11.299], [8.736, 4.422, 11.397], [3.98, 4.497, 8.119], [5.157, 0.792, 7.472], [2.105, 5.476, 9.762], [8.135, 10.173, 11.248], [3.569, 0.956, 10.842], [7.414, 4.981, 6.578], [8.159, 8.796, 10.435], [9.42, 7.923, 10.923], [8.24, 6.312, 19.791], [3.036, 2.56, 20.157], [6.84, 9.085, 17.964], [1.366, 4.582, 18.479], [2.767, 0.271, 17.24], [9.878, 4.913, 19.994], [8.609, 9.728, 19.005], [4.341, 7.334, 12.642], [6.987, 4.852, 19.407], [10.068, 2.041, 20.232], [3.086, 9.333, 23.939], [9.376, 6.575, 18.014], [3.084, 2.649, 22.413], [3.349, 4.051, 18.521], [6.584, 7.898, 22.419], [10.136, 8.568, 18.128], [4.835, 6.494, 21.933], [0.875, 9.896, 19.085], [10.086, 9.329, 23.944], [8.334, 9.016, 22.126], [3.084, 1.272, 23.886], [10.052, 7.577, 20.218], [4.689, 8.443, 18.254], [4.837, -0.017, 23.51], [2.782, 9.011, 18.553], [10.112, 3.478, 18.564], [3.085, 6.523, 23.888], [1.335, 9.016, 22.123], [1.338, 6.495, 21.932], [5.857, 1.015, 14.224], [1.334, 3.766, 22.12], [6.585, 2.649, 22.413], [8.336, -0.018, 23.512], [3.082, 4.081, 23.94], [8.333, 6.496, 21.932], [8.624, 8.749, 16.706], [4.834, 1.245, 21.929], [8.335, 5.232, 23.512], [1.337, 1.244, 21.928], [10.085, 2.648, 22.413], [10.901, 1.622, 15.553], [6.586, 4.077, 23.942], [6.627, 7.614, 20.34], [4.834, 5.233, 23.514], [8.336, 1.244, 21.929], [8.134, 1.02, 19.85], [1.336, 5.232, 23.511], [10.085, 6.519, 23.886], [1.467, 1.112, 19.825], [4.835, 3.767, 22.125], [3.172, 7.869, 20.268], [10.085, 7.898, 22.417], [1.495, 7.424, 18.38], [4.838, 9.019, 22.122], [10.085, 1.268, 23.882], [8.24, 2.369, 18.375], [3.086, 7.899, 22.416], [4.839, 1.293, 19.855], [1.336, -0.017, 23.509], [3.221, 5.389, 20.009], [4.85, 6.785, 19.577], [4.977, 2.688, 18.394], [6.584, 9.327, 23.947], [6.597, 2.303, 20.386], [10.086, 4.079, 23.94], [3.256, 0.026, 19.847], [6.334, 3.045, 14.723], [6.758, 7.031, 18.018], [1.202, 6.118, 19.84], [6.586, 1.267, 23.88], [8.336, 3.767, 22.123], [6.582, 6.518, 23.888], [8.877, 6.262, 13.226], [4.058, 7.558, 14.288], [0.863, 8.847, 16.424], [10.678, 6.336, 15.809], [2.277, 7.32, 14.689], [10.198, 7.126, 12.306], [1.183, 6.097, 12.163], [4.201, 0.398, 13.745], [8.516, 8.033, 14.922], [7.538, 9.405, 14.265], [4.334, 9.272, 14.661], [6.388, 10.286, 16.492], [2.073, 1.628, 16.264], [1.017, 2.042, 18.099], [4.609, 5.531, 17.912], [6.165, 5.903, 16.689], [6.415, 4.058, 16.508], [6.695, 3.426, 18.301], [10.007, 3.864, 13.818], [5.206, 6.55, 15.248], [2.838, 3.207, 16.636], [3.003, 1.324, 14.772], [9.558, 2.208, 14.41]]}, "run_times": ["melt and quench of 2 cells with the learned potential PET-MAD, 64 runs (167 atoms): 2,090 to 6,713 s each on 4 vCPUs (AMD EPYC, Intel Xeon).", "r²SCAN relaxation, 127 runs (167 atoms): 114 to 1,337 s each on 16 vCPUs (AMD EPYC, Intel Xeon).", "HSE06 single point, 4 runs (167 atoms): 432 to 1,443 s each on 16 vCPUs (AMD EPYC, Intel Xeon)."]}